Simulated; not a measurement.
{"formula": "PdGe", "space_group": "Pnma", "property": "relaxed structure and ground state", "method": {"name": "RPBE", "program": "dft", "in_general": "The crystal is relaxed with density functional theory in a plane-wave PAW code, using RPBE, a GGA functional, with spin. DFT starts from a learned potential's guess (PET-MAD or PET-OMat) where that lies near the starting structure, and from the starting structure too where the guess goes far. A few collinear magnetic orders are tried wherever a moment survives, and the relaxation keeps the starting symmetry unless such an order lowers it. All this is at 0 K, for perfectly ordered crystals, without zero-point energy, spin–orbit coupling, a Hubbard U or long-range dispersion forces."}, "values": {"volume_Å3_per_atom": 16.99, "density_g_per_cm3": 8.75, "formation_energy_eV_per_atom": -0.426, "band_gap_eV": 0.0, "magnetic_order": "none"}, "structure": {"cell": {"a": 5.911, "b": 3.587, "c": 6.412}, "sites": [["Pd", "4c", 0.0032, 0.25, 0.1911], ["Ge", "4c", 0.1866, 0.25, 0.5767]], "relaxed_in": "RPBE", "starting_structure": "a measured one from the Crystallography Open Database", "before_relaxation": {"space_group": "Pnma", "cell": {"a": 5.782, "b": 3.481, "c": 6.259}, "sites": [["Pd", "4c", 0.005, 0.25, 0.188], ["Ge", "4c", 0.19, 0.25, 0.575]]}}, "measured": ["Measured at an unlisted temperature: a = 5.782 Å, b = 3.481 Å and c = 6.259 Å (Zeitschrift für Metallkunde 41, 358, 1950; COD 1541126). The relaxed volume is 7.9% larger. In the measured cell, the relaxed fractional coordinates put every atom within 0.03 Å of its measured place."], "notes_on_the_results": {"notes": ["Relaxed PdGe: space group Pnma, 8 atoms in the primitive cell, 16.99 Å³ per atom, 8.75 g/cm³", "Neighbours: Pd has 6 Ge at 2.54 to 2.70 Å and 4 Pd (2 at 3.04 and 2 at 3.05 Å). Ge has 6 Pd at 2.54 to 2.70 Å and 2 Ge at 3.01 Å.", "Formation energy: −0.426 eV per atom, from fcc Pd (space group Fm-3m, ferromagnetic in RPBE, unlike the real metal) and Ge (space group Fd-3m).", "Magnetism: no moments. No lower state came from starting with parallel spins.", "Band gap (RPBE): none, so it is a metal. The density of states at the Fermi level, averaged over about 0.1 eV, is 0.29 per eV per atom."]}, "run_times": {"this_calculation": ["RPBE single point, 5 runs (8 atoms): from 6 s (72 k-points, spin-polarised) to 15 s (660 k-points) on 4 vCPUs (AMD EPYC), summing to 47 s.", "RPBE relaxation (8 atoms, 320 k-points, 5 steps): 17 s on 4 vCPUs (AMD EPYC).", "RPBE single point with band energies (8 atoms, 320 k-points, bands at 282 k-points): 14 s on 4 vCPUs (AMD EPYC).", "Together these used 5.2 vCPU-minutes."]}}